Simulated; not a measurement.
{"formula": "MgIn2SnAs4", "space_group": "I-42m", "property": "point defect", "of": {"defect": "O on As's site"}, "method": {"name": "r²SCAN+rVV10 supercell at one k-point, searched from several starting structures in PBEsol, corrected for its size, and set against HSE06's band edges", "program": "VASP 6.6.1, with our DFT code for the band edges and the permittivity, and pydefect 0.10.1 for the correction", "known_error": "Twenty donors' levels were 0.15 eV from measured ones on average, but the seven deeper than 0.1 eV were 0.4 off and the worst 1.4; formation energies were 0.5 eV off for Schottky and Frenkel pairs, nearly all in halides, and a like calculation of neutral oxygen vacancies was 0.8 eV off."}, "notes": ["Charges from +1 to −3 were calculated, in a supercell of 48 atoms whose images lie 11.3 Å apart. There, at one mean-value k-point, away from Γ, VASP relaxed 20 defect structures with PBEsol, and then, with r²SCAN+rVV10, the best at each charge that the defect held. A relaxation stops, often at its first step in the second functional, once it is predicted to gain under 4 meV more in the first or 8 meV in the second, and that gain is counted. One that runs out of steps may have up to 50 meV left. The size correction (after Kumagai and Oba) uses a static permittivity of 13.5 to 13.7 by axis.", "O₂ is taken as no richer than at 1000 K and 1 bar, and all else is at 0 K."], "caution": "Some of these results are doubtful; see the notes after them.", "structure": {"cell": {"a": 6.075, "c": 12.02}, "sites": [["Mg", "2a", 0, 0, 0], ["In", "4d", 0, 0.5, 0.25], ["Sn", "2b", 0, 0, 0.5], ["As", "8i", 0.2493, 0.2493, 0.1229]], "relaxed_in": "r²SCAN+rVV10", "starting_structure": "a calculated one, made by putting other elements into a structure from the Materials Project or the Crystallography Open Database and relaxing it with the learned potential PET-OMat"}, "values": {"host_band_gap_eV": 0.92, "stable_charges": [1, -1], "transition_levels": [{"charges": "+1/-1", "above_valence_band_eV": 0.68, "below_conduction_band_eV": 0.24}], "formation_energy_with_fermi_level_at_valence_band_top_eV": {"+1": 2.7, "0": 3.53, "-1": 4.05, "-2": 5.93}, "formation_energy_with_fermi_level_in_mid_gap_eV": 3.16, "growth_for_these_energies": {"favours_the_defect": "most", "chemical_potentials_from_elements_at_0_K_eV": {"O": -4.65, "As": -0.03}, "in_equilibrium_with": ["solid InAs from the Materials Project", "solid SnAs from the Materials Project", "solid MgO from the Materials Project"]}, "capture_of_a_carrier": {"charge_before": -1, "captures": "hole", "zero_phonon_line_eV": 0.53, "relaxation_energy_eV": 0.13, "mean_phonon_energy_meV": 29, "huang_rhys_factor": null, "classical_barrier_to_nonradiative_capture_eV": 0.29, "emission_peak_if_radiative_eV": 0.4, "emission_width_at_300_K_eV": 0.21}}, "ground_state": {"method": "r²SCAN+rVV10", "program": "our DFT code", "energy_above_hull_meV_per_atom": 0, "magnetic_order": "none"}, "notes_on_the_results": {"notes": ["Aligned by the mean electrostatic potential, HSE06's valence-band top lies 0.16 eV below r²SCAN+rVV10's, and its conduction-band bottom 0.13 eV above r²SCAN+rVV10's, whose gap is 0.63 eV with the supercell's settings. These values leave out spin–orbit coupling, which narrows the ground state's gap by 0.10 eV. Unless it is said below, a deep level stays put while those edges move, so its depth changes by that edge's shift.", "The level (+1/−1) takes more than one electron at once (negative U), and there the charge 0 lies 0.15 eV higher.", "At a charge of +1, it has 1 Mg at 2.02 Å, 1 Sn at 2.14 Å and 1 In at 2.29 Å, where As had 1 Mg at 2.60 Å, 1 Sn at 2.61 Å and 2 In at 2.64 Å (of which 1 In is now 3.31 Å away), and lies 0.4 Å off the site. At a charge of −1, it has 1 Mg at 1.96 Å and 2 In at 2.17 Å, where As had 1 Mg at 2.60 Å, 1 Sn at 2.61 Å and 2 In at 2.64 Å (of which 1 Sn is now 3.06 Å away), and lies 0.8 Å off the site.", "At a charge of −1 the defect can capture a hole from the valence-band top, which frees 0.53 eV. The atoms then move, by 6.7 amu^½ Å in mass-weighted distance, and give 0.13 eV to phonons, so the emission peaks at 0.40 eV. Of that relaxation, 0.03 eV is the correction for the cell's size, mostly for the ions' polarisation beyond it. The motion and its forces are only those within the cell. By the forces that set off that motion, the phonons' mean energy is 29 meV, and so the Huang–Rhys factor is 4.6. That makes the band 0.15 eV wide at half its height in the cold, and 0.21 eV at 300 K. The two states' parabolas cross 0.29 eV up, which is the classical barrier to capture without light. Any error in HSE06's gap passes into these energies. This capture is at the level (0/−1), 0.53 eV above the valence-band top and 0.39 eV below the conduction-band bottom. That isn't among the levels above, since the state at a charge of 0 misses being stable by 0.15 eV where it comes nearest. In that state, with one unpaired electron and 37% of the atoms' spin on one Sn, one O and one As, it has 1 Mg at 2.05 Å, 1 Sn at 2.31 Å and 2 In at 2.35 Å, where As had 1 Mg at 2.60 Å, 1 Sn at 2.61 Å and 2 In at 2.64 Å. Stiff modes rule the phonons' mean energy, and far softer ones the atoms' motion, so that Huang–Rhys factor can't be trusted. In our tests in GaN, this method's emission peaks were 0.15 to 0.9 eV too low.", "With the Fermi level at the valence-band top, the formation energy is 8.00 eV at a charge of −3. By these runs that charge is never stable, and in a larger cell the defect may not keep it.", "At a charge of −2, where it isn't stable, the last carriers may be the band's own, which only so small a cell holds near the defect. Only the nearest neighbours are listed, so longer bonds may be left out.", "The remaining notes are on the crystal's structure and ground state.", "At its size, the gap in r²SCAN+rVV10 is typically 20 to 40% too narrow, by our tests, and can be under half the real one."]}, "run_times": {"this_property": ["Our DFT code, r²SCAN single point, 2 runs (8 atoms): 7 s (75 k-points) and 7 s (200 k-points) on 4 vCPUs.", "Our DFT code, r²SCAN single point with band energies, 3 runs (8 atoms): from 8 s (5×5×5 k-mesh, bands at 3 k-points) to 20 s (5×5×5 k-mesh, bands at 70 k-points) on 4 vCPUs, summing to 36 s.", "Our DFT code, HSE06 single point (8 atoms, 75 k-points): 20 s on 16 vCPUs (AMD EPYC).", "Our DFT code, r²SCAN DFPT Γ-point phonons, permittivity and Born charges with their ground state (8 atoms, 200 k-points, further k-points of its own for the field's response): 6 s on one H100 GPU.", "pydefect, finite-size charge corrections, 21 runs: 2 to 3 s each on 4 vCPUs (AMD EPYC), summing to 44 s.", "Its runs, timed or not, include those on the perfect crystal, and any on an element, but not those behind its hull of competing phases."]}}